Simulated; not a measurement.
{"reaction": "Si2H6 → SiH3 + SiH3", "what": "Loss of SiH3 from disilane as a radical, in the gas", "ligands": {"SiH3": "silyl"}, "about": "Each species is calculated as one uncharged molecule in vacuum, in its lowest form found, whatever its form in a real solid, liquid or vapour. Molecules are chosen to fill series, and some have never been made.", "series": ["Loss of SiH3 from MH3(SiH3) as a radical, in the gas", "Loss of X from SiH3X as a radical, in the gas", "Loss of SiH3 from Si(SiH3)Z3 as a radical, in the gas", "Loss of SiH3 from Si(SiH3)ₙH₄₋ₙ as a radical, in the gas"], "method": {"program": "The DFT code, in Gaussian basis sets, with all electrons and scalar relativity (X2C).", "structures": "Shapes, conformers and spins were searched with the learned potential OrbMol-v2. The lowest few of each spin were then relaxed in PBE0-D3(BJ), which also gave the harmonic vibrations. That used x2c-TZVPPall on C and H, and the energies' basis on other atoms.", "energies": "Single points on those structures, each with a search for lower electronic states, in x2c-TZVPPall (quadruple zeta from K on) with added diffuse functions, and with no counterpoise correction. Open shells are unrestricted, and so is a singlet where that lowers it. Each species has the spin that is lowest in ωB97M-V, which is the main method. ωB97M(2) is a double hybrid.", "CCSD(T)": "On restricted Hartree–Fock orbitals, in x2c-TZVPPall, plus MP2's change on going to x2c-QZVPPall with added diffuse functions. Hf to Hg instead have cc-pwCVTZ-PP and cc-pwCVQZ-PP, with core potentials. The valence is correlated, with any shells just under it, and the rest is frozen. It isn't extrapolated to a complete basis.", "thermal_terms": "An ideal gas at 1 bar, of rigid rotors with PBE0-D3(BJ)'s unscaled harmonic vibrations. The entropy of modes under about 100 cm⁻¹ is damped by Grimme's formula. Only one conformer counts, so entropies and free energies of floppy molecules are rough. All the methods share these terms, and the spin–orbit shift.", "charges_and_bond_orders": "Intrinsic charges and spin populations come from the DFT code's own form of intrinsic atomic orbitals, and bond orders are Wiberg–Mayer indices in similar orbitals.", "spin_orbit_coupling": "Only degenerate radicals' first-order lowering is counted, from their PBE0 orbitals, or for a free atom from the DFT code's built-in PBE atom."}, "check_against_measurements": "On 36 measured main-group bond enthalpies (nearly all to H, halogens or alkyls, and none of them to Ga or In), ωB97M-V is off by a mean of 10 kJ/mol (3.1%), and passes the marks that were set beforehand. Its changes between like molecules are 18% off, and 40 of the 40 clear ones have the right sign. The other methods' mean errors are PBE0-D3(BJ) 4.7% on 39, r²SCAN-D4 5.4% on 39, ωB97M(2) 3.3%, CCSD(T) 3.3% on 38. Cases that the two ωB97M functionals were probably fitted to don't count for those.", "check_of_the_search": "Of 139 random reactions that were searched again, with 2.5 times the effort and other random starts, 0 of 263 species and 2 of 32 saddles came out over 4 kJ/mol lower. The largest fall in a barrier was 41 kJ/mol (13%). The reaction enthalpies moved by a mean of 0.1 kJ/mol (0.04%). That leaves out 1 whose repeat hadn't ended.", "products_less_reactants": {"enthalpy_at_298_K_kJ_per_mol": {"ωB97M-V": 323.8, "PBE0-D3(BJ)": 311.1, "r²SCAN-D4": 297.2, "ωB97M(2)": 321.1, "CCSD(T)": 317.1}, "agreement": "The 5 values agree on its sign. They span 27 kJ/mol, or 8% of ωB97M-V's.", "its_parts_kJ_per_mol": {"ωB97M-V electronic energy": 335.5, "spin–orbit shift": 0.0, "PBE0-D3(BJ) zero-point energy": -16.8, "heating to 298 K": 5.0}, "PBE0-D3(BJ)_entropy_at_298_K_J_per_mol_K": 160, "ωB97M-V_Gibbs_energy_at_1_bar_kJ_per_mol": {"298 K": 276, "500 K": 244, "700 K": 212}, "D3(BJ)_dispersion's_part_of_PBE0's_value_kJ_per_mol": 5.6}, "the_broken_bond_in_PBE0-D3(BJ)": {"ligand": "SiH3", "distances_Å": {"Si–Si": 2.338}, "bond_order": 1.01, "relaxed_force_constant_N_per_m": 170, "ligand's_intrinsic_charge_e": 0.0, "electronic_energy_to_part_the_unrelaxed_fragments_kJ_per_mol": 324, "their_relaxation_afterwards_kJ_per_mol": {"the rest": -1, "the ligand": -1}}, "ceilings_on_the_rate": {"method": "A rough ceiling, as no path was searched: the equilibrium constant, times the rate at which the two products would rejoin if every collision of hard spheres 5 Å across did so, and at most kT/h. A barrier to rejoining, a change of spin or the need to line up makes the real rate lower, perhaps by powers of ten. It's the forward rate alone, in the high-pressure limit, so a small molecule at a reactor's pressure can be far slower, and a surface far faster. The rates aren't checked against measurements, and an error of 10 kJ/mol changes one 8-fold at 300 °C. The methods share their entropies, whose error can be tenfold too, and isn't in the spread.", "200 °C": {"log10_of_the_rate_per_s": {"ωB97M-V": -17.7, "PBE0-D3(BJ)": -16.3, "r²SCAN-D4": -14.7, "ωB97M(2)": -17.4, "CCSD(T)": -16.9}, "spread_across_methods_in_powers_of_ten": 2.9, "in_ωB97M-V": {"set_by": "the products' parting", "ΔH_kJ_per_mol": 323, "log10_of_the_prefactor_of_exp(−ΔH/RT)_per_s": 18.0}}, "300 °C": {"log10_of_the_rate_per_s": {"ωB97M-V": -11.5, "PBE0-D3(BJ)": -10.3, "r²SCAN-D4": -9.1, "ωB97M(2)": -11.3, "CCSD(T)": -10.9}, "spread_across_methods_in_powers_of_ten": 2.4, "in_ωB97M-V": {"set_by": "the products' parting", "ΔH_kJ_per_mol": 322, "log10_of_the_prefactor_of_exp(−ΔH/RT)_per_s": 17.9}}, "400 °C": {"log10_of_the_rate_per_s": {"ωB97M-V": -7.2, "PBE0-D3(BJ)": -6.2, "r²SCAN-D4": -5.1, "ωB97M(2)": -7.0, "CCSD(T)": -6.6}, "spread_across_methods_in_powers_of_ten": 2.1, "in_ωB97M-V": {"set_by": "the products' parting", "ΔH_kJ_per_mol": 321, "log10_of_the_prefactor_of_exp(−ΔH/RT)_per_s": 17.7}}}, "species": [{"species": "Si2H6", "name": "disilane", "formula": "H6Si2", "spin": "singlet", "starts_relaxed": {"by the learned potential": 16, "by DFT, until clearly higher": 4}, "in_PBE0-D3(BJ)": {"bonds_to_the_centre": [{"ligand": "H", "count": 3, "distances_Å": {"Si–H": 1.487}, "bond_order": 0.97, "relaxed_force_constant_N_per_m": 280, "ligand's_intrinsic_charge_e": -0.1}, {"ligand": "SiH3", "count": 1, "distances_Å": {"Si–Si": 2.338}, "bond_order": 1.01, "relaxed_force_constant_N_per_m": 170, "ligand's_intrinsic_charge_e": 0.0}], "angles_degrees": {"H–Si–H": [109], "H–Si–Si": [110]}, "centre's_charge_e": {"intrinsic": 0.3}, "dipole_moment_D": 0.0, "highest_filled_level_eV": -8.38, "orbital_gap_eV": 8.18, "zero_point_energy_kJ_per_mol": 127.6, "entropy_at_298_K_J_per_mol_K": 274, "strongest_harmonic_infrared_bands_[cm⁻¹,km/mol]": [[362, 36], [834, 469], [945, 149], [2204, 104], [2224, 351]], "atoms_Å": "Si 0.000 0.000 0.000; H 0.661 -0.787 -1.074; H -1.338 0.432 -0.483; H -0.184 -0.876 1.187; Si 1.300 1.860 0.560; H 1.485 2.737 -0.627; H 2.638 1.428 1.043; H 0.639 2.648 1.634"}}, {"species": "SiH3", "name": "silyl radical", "formula": "H3Si", "spin": "doublet", "⟨S²⟩_in_ωB97M-V": 0.751, "starts_relaxed": {"by the learned potential": 16, "by DFT, until clearly higher": 3}, "in_PBE0-D3(BJ)": {"bonds_to_the_centre": [{"ligand": "H", "count": 3, "distances_Å": {"Si–H": 1.485}, "bond_order": 0.98, "relaxed_force_constant_N_per_m": 282, "ligand's_intrinsic_charge_e": -0.1}], "angles_degrees": {"H–Si–H": [111]}, "centre's_charge_e": {"intrinsic": 0.3, "Bader": 2.0}, "centre's_intrinsic_spin_population": 1.01, "dipole_moment_D": 0.01, "highest_filled_level_eV": -6.4, "orbital_gap_eV": 3.84, "zero_point_energy_kJ_per_mol": 55.4, "entropy_at_298_K_J_per_mol_K": 217, "strongest_harmonic_infrared_bands_[cm⁻¹,km/mol]": [[746, 54], [925, 114], [2195, 7], [2235, 209]], "atoms_Å": "Si 0.000 0.000 0.000; H 1.078 -0.775 -0.666; H 0.330 1.447 0.047; H -0.283 -0.531 1.358"}}, {"species": "SiH3", "name": "silyl radical", "formula": "H3Si", "smiles": "[SiH3]", "spin": "doublet", "⟨S²⟩_in_ωB97M-V": 0.751}], "run_times": ["search over shapes, conformers and spins, with the learned potential OrbMol-v2, 3 runs (4 to 8 atoms): 11 to 17 s each on 4 vCPUs (AMD EPYC).", "PBE0-D3(BJ) relaxations and vibrations, in the DFT code, 3 runs (4 to 8 atoms): 9 to 24 s each on 4 vCPUs (AMD EPYC).", "single points in four functionals, with PBE0's charges and bond orders, in the DFT code, 3 runs (4 to 8 atoms): 11 to 19 s each on 4 vCPUs (AMD EPYC).", "CCSD(T) in a triple-zeta basis, and MP2 in a quadruple-zeta one, in the DFT code (8 atoms): 8 s on 8 vCPUs (AMD EPYC).", "CCSD(T) in a triple-zeta basis, and MP2 in a quadruple-zeta one, in the DFT code, 2 runs (4 atoms): 4 s each on 4 vCPUs (AMD EPYC).", "PBE0-D3(BJ) single points of the two unrelaxed fragments, in the DFT code (4 atoms): 4 s on 4 vCPUs (AMD EPYC)."]}